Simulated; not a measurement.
{"stack_from_the_bottom_up": "Mo(001) | about 7.5 C atoms per nm² | Mo(001)", "subject": "The electrical resistance and the adhesion of a join that holds foreign atoms, such as an etch, a precursor or the air leaves, as at the floor of a via in a chip's wiring.", "series": ["Conductors on both sides of about 7.5 C atoms per nm² (what changes is the conductor)", "About 7.5 foreign atoms per nm² between two crystals of Mo(001) (what changes is their element)"], "method": {"structure": "Plane-wave PAW r²SCAN in our DFT code, at 0 K, with a smooth cutoff centred on 450 eV and no spin–orbit coupling. The slab has 88 atoms and 60 Å², with vacuum beyond it and a dipole correction. Its crystals share one plane lattice, at which each bulk was relaxed along the normal. Each lead's outer planes keep that bulk's spacing, and the upper ones move as one block. The rest was relaxed with 12 k-points in the plane and 0.2 eV of Gaussian smearing, with spin. The candidate forms were ranked without spin, and only the lowest few were tried with it.", "search": "The learned potentials PET-MAD-XS and PET-MAD proposed forms, in 990 relaxations and short anneals. Those varied each crystal's translation and twin, the foreign atoms' places, and the number of each lead's atoms at its face (by whole formula units), which come from or go to its bulk. 4 of 4 independent searches ended within 0.01 J/m² of PET-MAD's lowest. r²SCAN relaxed 12 forms, and the lowest that kept both leads' crystals whole is given, whose start PET-MAD had put 0.01 J/m² over its own. The faces, their orientation and the repeat were chosen, and the foreign atoms were kept at the join and from forming a gas's molecules, so their loss wasn't tried.", "resistance": "Landauer transmission at zero bias between two semi-infinite perfect crystals, from plane-wave PAW DFT in our DFT code, in r²SCAN, PBEsol and LAK (the meta-GGA of Lebeda, Aschebrock and Kümmel), all on one structure. The junction's potential comes from a slab of 172 atoms, with about 15 Å or more of each crystal, k-points that span 38 Å or more, a Gaussian smearing of 0.1 eV and no search for lower electronic states. Each crystal's potential comes from a bulk run of its own. The plane waves fade out smoothly around 450 eV in r²SCAN, 390 eV in PBEsol and 570 eV in LAK. The conductance per area, G, is averaged over the electrons' energies at 300 K, with the atoms at rest, and is summed over 86 inequivalent k-points in r²SCAN, on a fixed mesh of 14×12. With G₁ and G₂ the perfect crystals' ballistic conductances, the specific resistance is 1/G − (1/G₁ + 1/G₂)/2, a formula that takes the arriving electrons' directions to be randomised. 1 fΩ m² is 10⁻¹⁵ Ω m².", "adhesion": "The work of separation is the least that was found for a cut at the join, with the foreign atoms free to take any place on either face, so a fast crack may need more. The leads' atoms only relax after each such move, though that can rebuild a face. None comes from or goes to the bulk on parting, so the faces keep any vacancies of the join. The potentials relaxed 685 partings, and r²SCAN their best 6. Those came from two independent searches, whose works agreed within 0.01 J/m². They tried other places for the foreign atoms only in cuts that ran among them or within about a plane of the nearest, though then from any depth, and only relaxed the other cuts. Each half keeps the stack's plane lattice, and was shaken and relaxed by r²SCAN, with no other search for reconstructions. The energies are single points with 30 k-points and 0.15 eV of smearing, extrapolated to none, each with a search for lower electronic states, which tries other magnetic orders in r²SCAN only. PBEsol and RPBE use r²SCAN's structures, scaled evenly to their own mean volume of the two leads."}, "checks_and_errors": {"resistance": "This method missed its lab check. On sharp joins of 27 pairs of elemental metals, the main method differed from the resistances measured in cold, mostly sputtered multilayers by a factor of 1.8 on average, with 16 too high, and several off by over threefold. A magnet counted by a quarter of the sum of its two spins' resistances. Without the 4 pairs that mix most in those samples the mean factor was 1.6. Where two pairs' measurements differ by over 75%, it ordered them rightly 83% of the time. Through a layer of h-BN it was many orders of magnitude under the one measurement, whose transferred sheet may not have been in clean contact. We found no usable measurement for a conducting liner, a residue or a compound's join. As a second code, SIESTA with TBtrans repeated 88 of our smaller junctions in PBEsol, on the same structures and by the same formula. Of those, 53 had a liner or residue, and 81 were drawn at random. It gave no result on 2 more. It hadn't finished 2 more. Our DFT code's whole resistance differed from SIESTA's by a median 1.9%, and by at most 17%.", "adhesion": "Works of adhesion missed our lab check, on 12 similar pairs, nearly all with Cu. Clean cells at 0 K differed from the measurements, most of which were made hot, by 99% of their size on average (10 too high).", "our_tests_of_these_stacks": "In 12 stacks, longer leads with refined k-points moved the resistance by under 4%, but by 9% through graphene. In eight, denser k-points moved the work by under 1%. The structure is far less sure. Nearly tied forms have differed twofold in resistance. In ten such joins a repeat of 1.6 to 2 times the area, with nearly the same amount, changed the resistance by a median 11% and by up to 33%. It changed the work by a median 11% and by up to 43%, except that the weakest join's doubled. Those changes include any misses of the searches. In 12 drawn at random, a search of twice the effort from another seed ended over 0.01 J/m² lower twice and higher twice, by up to 0.09 J/m² (about 4% of a typical work). ", "limits": "A join with foreign atoms is in the lowest form that was found with the conductors' faces free to rearrange, and not as a process would leave it. Leads of one conductor are aligned or twinned, so their clean join has no ordinary grain boundary and little or no resistance, whereas two conductors' has its own. The repeat is too small for wide islands. Semilocal functionals can make an oxide or a halide conduct too well."}, "layers_in_r²SCAN": {"lower Mo": {"crystal": "bcc", "surface_cells": 6, "principal_strains_in_the_plane_percent": [0.0, 0.0], "strain_along_the_normal_percent": 0.0}, "C": {"atoms": {"C": 4}, "atoms_per_nm2": 6.7, "range_of_their_heights_A": 1.68}, "upper Mo": {"crystal": "bcc", "surface_cells": 6, "principal_strains_in_the_plane_percent": [0.0, 0.0], "strain_along_the_normal_percent": 0.0, "least_angle_between_its_closest_rows_and_those_of_the_crystal_below_deg": 0}, "the_conductor's_atoms_at_the_join_beyond_two_perfect_faces": 0}, "resistance": {"by_method": {"r²SCAN": {"specific_resistance_fOhm_m2": 0.948, "conductance_per_fOhm_m2": 0.5707, "perfect_crystal's_ballistic_conductance_per_fOhm_m2": 1.24, "percent_of_channels_reflected": 54.1, "change_in_the_resistance_on_every_other_k_point_percent": -1.2}, "PBEsol": {"specific_resistance_fOhm_m2": 0.906, "conductance_per_fOhm_m2": 0.5914, "perfect_crystal's_ballistic_conductance_per_fOhm_m2": 1.27, "percent_of_channels_reflected": 53.6, "change_in_the_resistance_on_every_other_k_point_percent": -1.6}, "LAK": {"specific_resistance_fOhm_m2": 1.01, "conductance_per_fOhm_m2": 0.5447, "perfect_crystal's_ballistic_conductance_per_fOhm_m2": 1.21, "percent_of_channels_reflected": 54.9, "change_in_the_resistance_on_every_other_k_point_percent": -0.6}}, "range_across_methods_as_percent_of_their_mean": 10.6, "what_it_adds_to_a_via_of_10_by_10_nm_in_r²SCAN_ohm": 9.48}, "adhesion": {"the weakest cut": {"work_of_separation_J_m2": {"r²SCAN": 4.49, "PBEsol": 4.83, "RPBE": 3.85}, "C_atoms_on_each_half": {"lower": 2, "upper": 2}, "outer_layers_of_each_relaxed_half_ending_at_its_face": {"lower": "6 Mo / 6 Mo / 6 Mo / 2 C", "upper": "6 Mo / 6 Mo / 6 Mo / 2 C"}, "work_functions_of_the_parted_faces_in_r²SCAN_eV": {"lower half": 4.06, "upper half": 4.07}}}, "other_low_forms": [{"r²SCAN_energy_over_the_given_form_J_m2": 0.02, "r²SCAN_specific_resistance_fOhm_m2": 0.929}, {"r²SCAN_energy_over_the_given_form_J_m2": 0.029, "r²SCAN_specific_resistance_fOhm_m2": 0.828}], "with_copper_for_comparison": {"Cu(111) | about 7.5 C atoms per nm² | Cu(111)": {"specific_resistance_fOhm_m2": {"r²SCAN": 0.567, "PBEsol": 0.557, "LAK": 0.581}, "work_of_separation_J_m2": {"r²SCAN": 2.4, "PBEsol": 2.69, "RPBE": 1.56}}}, "bonds_and_charges_in_r²SCAN": {"C": {"its_atoms": {"C": {"atoms": 4, "mean_bader_charge_e": -1.57, "mean_hirshfeld_moment_muB": 0.0}}, "their_neighbours": {"C-C": {"shortest_A": 2.89}, "C-Mo": {"shortest_A": 2.01, "within_2.65_A": {"for_each_atom": 6.0, "mean_A": 2.13}}}, "the_leads'_atoms_within_its_range_of_heights": {"Mo": {"atoms": 5, "mean_bader_charge_e": 0.57, "mean_hirshfeld_moment_muB": 0.05}}, "the_leads'_atoms_that_it_touches_beyond_that_range": {"Mo": {"atoms": 11, "mean_bader_charge_e": 0.29, "mean_hirshfeld_moment_muB": -0.04}}}, "the leads' deeper relaxed planes": {"lower Mo": {"Mo": {"atoms": 15, "mean_bader_charge_e": 0.01, "mean_hirshfeld_moment_muB": -0.03}}, "upper Mo": {"Mo": {"atoms": 17, "mean_bader_charge_e": 0.01, "mean_hirshfeld_moment_muB": 0.02}}}, "net_bader_charge_e_per_nm2": {"C": -10.6}}, "notes": ["From the bottom up, the repeat's layers of atoms around the C are 6 Mo / 6 Mo / 6 Mo + 3 C / 6 Mo + 1 C / 6 Mo / 6 Mo, with 1.5, 1.8, 1.9, 1.6 and 1.6 Å between their mean heights. The plane there that the fewest bonds between the leads' atoms cross has 60% as many as in the lower crystal, counting a bond as fading from 2.81 to 3.14 Å.", "In r²SCAN the program warned that its search may have missed a lower electronic state of the stack.", "r²SCAN found moments of up to 1.1 μB in the stack, 1.0 μB in the lower half and 1.1 μB in the upper half, counting the slab's far faces. The other methods' single points lost them, so those moments may be an artefact of r²SCAN."], "structure": {"about": "The relaxed slab. Its first 18 atoms and its next 18 are perfect crystal, which the lower and the upper lead continue.", "cell_A": [[7.0454, 0.0, 0.0], [2.8181, 8.4544, 0.0], [0.0, 0.0, 35.0]], "atoms_A": [["Mo", 3.523, 3.523, 9.651], ["Mo", 6.341, 4.932, 9.651], ["Mo", 2.114, 6.341, 9.651], ["Mo", 4.932, 7.75, 9.651], ["Mo", 4.932, 0.705, 9.651], ["Mo", 0.705, 2.114, 9.651], ["Mo", 1.409, 4.227, 8.075], ["Mo", 4.227, 5.636, 8.075], ["Mo", 7.045, 7.045, 8.075], ["Mo", 0.0, 0.0, 8.075], ["Mo", 2.818, 1.409, 8.075], ["Mo", 5.636, 2.818, 8.075], ["Mo", 6.341, 4.932, 6.5], ["Mo", 2.114, 6.341, 6.5], ["Mo", 4.932, 7.75, 6.5], ["Mo", 4.932, 0.705, 6.5], ["Mo", 0.705, 2.114, 6.5], ["Mo", 3.523, 3.523, 6.5], ["Mo", 2.795, 1.359, 24.395], ["Mo", 5.613, 2.768, 24.395], ["Mo", 1.386, 4.177, 24.395], ["Mo", 4.204, 5.586, 24.395], ["Mo", 7.022, 6.995, 24.395], ["Mo", 2.795, 8.404, 24.395], ["Mo", 4.908, 0.654, 25.97], ["Mo", 0.681, 2.064, 25.97], ["Mo", 3.499, 3.473, 25.97], ["Mo", 6.318, 4.882, 25.97], ["Mo", 2.09, 6.291, 25.97], ["Mo", 4.908, 7.7, 25.97], ["Mo", 2.795, 8.404, 27.545], ["Mo", 2.795, 1.359, 27.545], ["Mo", 5.613, 2.768, 27.545], ["Mo", 1.386, 4.177, 27.545], ["Mo", 4.204, 5.586, 27.545], ["Mo", 7.022, 6.995, 27.545], ["Mo", 4.896, 0.618, 16.207], ["Mo", 0.734, 2.215, 15.874], ["Mo", 3.529, 3.588, 16.2], ["Mo", 6.363, 4.991, 16.214], ["Mo", 9.127, 6.282, 16.198], ["Mo", 4.937, 7.642, 16.213], ["Mo", 2.837, 1.4, 14.461], ["Mo", 5.609, 2.811, 14.47], ["Mo", 8.448, 4.239, 14.154], ["Mo", 4.225, 5.632, 14.19], ["Mo", 7.058, 7.045, 14.18], ["Mo", 0.009, 0.01, 14.476], ["Mo", 0.696, 2.086, 12.796], ["Mo", 3.534, 3.489, 12.817], ["Mo", 6.333, 4.909, 12.783], ["Mo", 2.124, 6.372, 12.781], ["Mo", 4.92, 7.779, 12.835], ["Mo", 4.941, 0.722, 12.862], ["Mo", 5.641, 2.811, 11.236], ["Mo", 1.414, 4.219, 11.177], ["Mo", 4.227, 5.638, 11.181], ["Mo", 7.041, 7.053, 11.178], ["Mo", -0.005, 0.005, 11.237], ["Mo", 2.819, 1.406, 11.241], ["Mo", 8.38, 4.069, 18.201], ["Mo", 4.221, 5.586, 18.227], ["Mo", 7.041, 7.032, 18.234], ["Mo", 0.013, 0.038, 17.892], ["Mo", 2.762, 1.388, 17.895], ["Mo", 5.643, 2.735, 17.896], ["Mo", 3.512, 3.445, 19.616], ["Mo", 6.311, 4.866, 19.672], ["Mo", 2.096, 6.299, 19.631], ["Mo", 4.904, 7.732, 19.633], ["Mo", 4.92, 0.679, 19.601], ["Mo", 7.718, 2.043, 19.902], ["Mo", 5.594, 2.774, 21.233], ["Mo", 1.395, 4.2, 21.276], ["Mo", 4.207, 5.589, 21.25], ["Mo", 7.018, 6.999, 21.249], ["Mo", 9.829, 8.376, 21.229], ["Mo", 2.821, 1.352, 21.219], ["Mo", 0.681, 2.062, 22.87], ["Mo", 3.494, 3.472, 22.812], ["Mo", 6.315, 4.884, 22.819], ["Mo", 2.093, 6.292, 22.814], ["Mo", 4.911, 7.7, 22.812], ["Mo", 4.914, 0.652, 22.81], ["C", 4.22, 5.621, 16.215], ["C", 0.671, 2.035, 17.877], ["C", 1.425, 4.258, 16.196], ["C", 7.043, 7.033, 16.212]]}, "run_times": ["r²SCAN relaxation of a bulk crystal, in our DFT code (1 atoms): 9 s on 16 vCPUs (AMD EPYC).", "r²SCAN relaxation of the bulk crystals on their common plane lattice, in our DFT code (1 atoms): 14 s on 16 vCPUs (AMD EPYC 9755).", "search for the stack's forms with the learned potentials PET-MAD-XS and PET-MAD, 4 runs (88 atoms): 585 to 1,722 s each on 16 vCPUs (AMD EPYC, Intel Xeon).", "r²SCAN relaxation of the stack, in our DFT code, 15 runs (87 to 88 atoms): 306 to 1,561 s each on 16 vCPUs (AMD EPYC, Intel Xeon).", "r²SCAN single point of a strained bulk crystal, in our DFT code (1 atoms): 19 s on 16 vCPUs (AMD EPYC 9755).", "r²SCAN single point, in our DFT code, 5 runs (38 to 88 atoms): 5,643 to 14,681 s each on 16 vCPUs (AMD EPYC, Intel Xeon).", "r²SCAN single point, in our DFT code, 3 runs (88 atoms): 364 to 412 s each on one H100.", "search for the weakest cut with the learned potentials PET-MAD-XS and PET-MAD, 2 runs (88 atoms): 117 to 178 s each on 16 vCPUs (AMD EPYC).", "r²SCAN relaxation of one of the parted halves, in our DFT code, 12 runs (38 to 50 atoms): 52 to 217 s each on 16 vCPUs (AMD EPYC, Intel Xeon).", "PBEsol relaxation of a bulk crystal, in our DFT code (1 atoms): 12 s on 16 vCPUs (AMD EPYC).", "PBEsol single point, in our DFT code, 2 runs (38 to 50 atoms): 300 to 301 s each on 16 vCPUs (Intel Xeon, Intel Xeon Platinum 8488C).", "RPBE relaxation of a bulk crystal, in our DFT code (1 atoms): 11 s on 16 vCPUs (AMD EPYC).", "RPBE single point, in our DFT code, 2 runs (38 to 50 atoms): 330 to 429 s each on 16 vCPUs (Intel Xeon, Intel Xeon 6975P-C).", "PBEsol single point, in our DFT code (88 atoms): 19 s on one H100.", "RPBE single point, in our DFT code (88 atoms): 23 s on one H100.", "r²SCAN transmission in our DFT code, 3 runs (172 atoms): 68 to 70 s each on one H100.", "PBEsol transmission in our DFT code (172 atoms): 63 s on one H100.", "LAK transmission in our DFT code (172 atoms): 89 s on one H100."]}